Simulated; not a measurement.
{"formula": "Ag2HgMnCl6", "space_group": "R3", "property": "relaxed structure and formation energy", "method": {"name": "r²SCAN+U+rVV10 (U = 1.7 eV on Mn)", "program": "dft", "known_error": "On oxides and halides with a U in our tests, it missed measured formation enthalpies by 0.03 eV per atom and volumes by 2% on average. Its competing phases and elements may have used any of our builds. Put on one zero, their energies agreed within 0.13 meV per atom in nine of ten, but about one magnetic run in fifty ended in another state."}, "notes": ["A learned potential took the relaxation's first steps, and DFT finished it. No distortion of lower symmetry was looked for, except any that an order of spins or orbitals brings, so the crystal may be unstable against one.", "The values with spin–orbit coupling rest on a further run, with no atom moved and the spins started along c. All the others leave it out.", "The hull is built from a list of measured and predicted phases of these elements, in the same method. Most of those were relaxed by a learned potential and then loosely by DFT, which in a few left the potential's cell as it was.", "The energies of the metals with a U, and of O₂, F₂ and Cl₂, each have a shift that is fitted to measured formation enthalpies.", "A label such as Ag1 counts that element's sites, in the structure's order.", "Our list of phases has no other structure of this formula, so none was compared.", "Its gap is called direct or indirect in the zone of the magnetic cell, which is twice as large as the crystal's primitive cell and folds its bands.", "In our tests on five chlorides and bromides, the gap in r²SCAN with a U was up to 1.5 eV too narrow.", "r²SCAN+U+rVV10 can choose the wrong magnetic order, or give one to a crystal that really has none."], "structure": {"cell": {"a": 6.847, "c": 17.02}, "sites": [["Ag", "3a", 0, 0, 0], ["Ag", "3a", 0, 0, 0.443], ["Hg", "3a", 0, 0, 0.1859], ["Mn", "3a", 0, 0, 0.7516], ["Cl", "9b", 0.0348, 0.6975, 0.3493], ["Cl", "9b", 0.043, 0.3707, 0.52]], "relaxed_in": "r²SCAN+U+rVV10 (U = 1.7 eV on Mn)", "before_relaxation": {"source": "a calculated one from the Alexandria database", "space_group": "R3", "cell": {"a": 6.927, "c": 18.429}, "sites": [["Ag", "3a", 0, 0, 0], ["Ag", "3a", 0, 0, 0.4306], ["Hg", "3a", 0, 0, 0.1706], ["Mn", "3a", 0, 0, 0.7518], ["Cl", "9b", 0.0374, 0.6872, 0.3519], ["Cl", "9b", 0.0416, 0.3693, 0.5125]]}}, "values": {"formation_energy_eV_per_atom": -0.925, "energy_above_hull_meV_per_atom": 43, "band_gap_eV": 1.47, "gap_is_direct": false, "least_direct_gap_eV": 1.5, "density_g_per_cm3": 4.93, "volume_Å3_per_atom": 23.03, "magnetic_order": "antiferromagnetic", "kind_of_order_is_decided_in_this_method": true, "net_moment_μB_per_formula_unit": 0.0, "formation_energy_with_spin_orbit_eV_per_atom": -0.922, "band_gap_with_spin_orbit_eV": 1.42, "dimensions_of_bonding": 2, "is_polar": true, "nearest_neighbours_Å": {"Hg–Cl": 2.46, "Mn–Cl": 2.46, "Ag–Cl": 2.52}, "neighbours": {"Ag1": "6 Cl (3 at 2.52 and 3 at 3.20 Å) and 1 Hg at 3.16 Å", "Ag2": "6 Cl (3 at 2.72 and 3 at 2.74 Å) [AgCl₆ octahedron, angles 79 to 99°]", "Hg": "3 Cl at 2.46 Å and 1 Ag at 3.16 Å [HgCl₃ trigonal plane]", "Mn": "6 Cl (3 at 2.46 and 3 at 2.65 Å) [MnCl₆ octahedron, angles 82 to 99°]", "Cl1": "1 Mn at 2.46 Å and 2 Ag at 2.52 and 2.72 Å", "Cl2": "1 Hg at 2.46 Å, 1 Mn at 2.65 Å and 2 Ag at 2.74 and 3.20 Å"}, "shortest_distances_of_other_pairs_Å": {"Ag–Mn": 3.98}, "lowest_mixture_of_other_formulas": [{"formula": "AgCl", "space_group": "Fm-3m", "share_of_atoms": 0.4, "formation_energy_eV_per_atom": -0.617, "structure_is_from": "the Materials Project"}, {"formula": "HgCl2", "space_group": "Pnma", "share_of_atoms": 0.3, "formation_energy_eV_per_atom": -0.77, "structure_is_from": "the Materials Project"}, {"formula": "MnCl2", "space_group": "R-3m", "share_of_atoms": 0.3, "formation_energy_eV_per_atom": -1.635, "structure_is_from": "the Materials Project"}], "energy_above_that_mixture_meV_per_atom": 43}, "notes_on_the_results": {"notes": ["Through its 6 Cl, Ag1 shares a face with 1 Mn, and corners with 6 Ag (Ag–Cl–Ag 113 to 135°), 3 Hg and 3 Mn. Through its 6 Cl, Ag2 shares edges with 3 Mn, and corners with 6 Ag (Ag–Cl–Ag 113 to 135°) and 3 Hg. Through its 3 Cl, Hg shares corners with 6 Ag and 3 Mn. Through its 6 Cl, Mn shares a face with 1 Ag, edges with 3 Ag, and corners with 3 Ag and 3 Hg.", "The strongest bonds, judged by their lengths, form layers, and the shortest contact between those is Ag–Cl at 3.20 Å.", "The formation energy is relative to fcc Ag, solid Hg, Mn's fitted energy and Cl₂'s fitted energy.", "Occupations of the d shells' natural orbitals, out of 1 for each spin, with U = 1.7 eV on Mn: Mn, majority 1.00 × 3, 0.99 × 2 and minority 0.09 × 2, 0.03 × 3."]}, "run_times": {"relaxation_and_ground_state": ["The learned potential PET-OMat, first guess at the structure, which DFT may not use (10 atoms): 12 s on 4 vCPUs (AMD EPYC).", "r²SCAN+U+rVV10 single point, 5 runs (spin-polarised): from 12 s (10 atoms, 3×3×3 k-mesh, light settings) to 27 s (10 atoms, 50 k-points) on 4 vCPUs, summing to 98 s.", "r²SCAN+U+rVV10 single point, 7 runs (spin-polarised, light settings): from 7 s (10 atoms, 108 k-points) to 56 s (20 atoms, 54 k-points) on 16 vCPUs (Intel Xeon), summing to 2.9 min.", "r²SCAN+U+rVV10 relaxation, 4 runs (spin-polarised): from 8 s (10 atoms, 50 k-points, 2 steps) to 91 s (20 atoms, 108 k-points, 2 steps) on 16 vCPUs (Intel Xeon), summing to 2.5 min.", "r²SCAN+U+rVV10 single point with band energies, 3 runs (20 atoms, spin-polarised): from 23 s (18 k-points, bands at 14 k-points) to 2.6 min (108 k-points, bands at 89 k-points) on 16 vCPUs (Intel Xeon), summing to 4.0 min.", "r²SCAN+U+rVV10+SOC single point with band energies (20 atoms, 18 k-points, bands at 14 k-points): 57 s on 16 vCPUs (Intel Xeon).", "Together these used 2.9 vCPU-hours."]}}